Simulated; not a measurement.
{"formula": "C18H13ClN2O", "space_group": "P-1", "property": "orbital make-up of the electronic states", "method": {"name": "r²SCAN+rVV10, with Löwdin's projections of the states", "program": "our DFT code", "known_error": "In our tests on 61 crystals, our DFT code and VASP agreed within 0.05 eV on a centre and 1 point on a share nine times in ten, but another choice of orbitals often changes a share by 10 to 60% of itself, and typically moves a centre by 0.1 eV, or by 0.3 for an early metal's d and 0.7 for a metal's p."}, "notes": ["Our DFT code projects the states on free atoms' orbitals, made orthogonal by Löwdin's method, and our own script averages over energy, so counts and shares are approximate.", "A shell's centre is the mean energy of the middle 80% of its filled states, over all its element's atoms, and its marks are the means around their 10% and 90% points. Its count includes its share of the bonds, so a formally empty shell has one too.", "Energies are from the valence-band top, and states are counted down to −12 eV. A shell may have gaps between its marks, so its centre is a mean and needn't be a level. Weight in a distant band can pull a mark far out, and the centre too.", "The shares of the highest filled and the lowest empty state are means over any states that are degenerate with them. Those within 0.3 eV can differ, since a flatter band nearby can outweigh that state.", "The rest of the states lies in shells that aren't named, such as most elements' outer s, or in no orbital, as between the atoms.", "The remaining notes are on the crystal's structure and ground state.", "In a crystal of molecules, the gap in r²SCAN+rVV10 was typically 35 to 45% narrower than by G₀W₀ in our tests."], "caution": "Some of these results are doubtful; see the notes after them.", "structure": {"cell": {"a": 6.179, "b": 6.978, "c": 16.127, "alpha": 94.74, "beta": 95.41, "gamma": 92.81}, "sites": [["C", "2i", 0.0008, 0.1396, 0.2128], ["C", "2i", 0.0264, 0.9423, 0.3399], ["C", "2i", 0.0432, 0.2421, 0.0762], ["C", "2i", 0.0981, 0.119, 0.3011], ["C", "2i", 0.1256, 0.2513, 0.5718], ["C", "2i", 0.1111, 0.766, 0.3336], ["C", "2i", 0.1307, 0.0674, 0.5991], ["C", "2i", 0.1303, 0.2224, 0.1573], ["C", "2i", 0.1712, 0.8165, 0.9515], ["C", "2i", 0.2143, 0.9201, 0.8144], ["C", "2i", 0.2556, 0.9205, 0.5701], ["C", "2i", 0.2992, 0.8973, 0.8957], ["C", "2i", 0.2806, 0.685, 0.2884], ["C", "2i", 0.3168, 0.7419, 0.2092], ["C", "2i", 0.3709, 0.4523, 0.7942], ["C", "2i", 0.4118, 0.5158, 0.7173], ["C", "2i", 0.4156, 0.5513, 0.3236], ["C", "2i", 0.4897, 0.6735, 0.1689], ["H", "2i", 0.062, 0.2454, 0.3415], ["H", "2i", 0.2287, 0.4829, 0.5171], ["H", "2i", 0.2348, 0.7984, 1.0151], ["H", "2i", 0.2066, 0.8371, 0.1792], ["H", "2i", 0.2756, 0.1244, 0.3018], ["H", "2i", 0.2342, 0.5029, 0.8256], ["H", "2i", 0.2981, 0.2703, 0.177], ["H", "2i", 0.3155, 0.9863, 0.772], ["H", "2i", 0.3612, 0.2781, 0.4937], ["H", "2i", 0.3079, 0.6174, 0.6885], ["H", "2i", 0.4676, 0.9423, 0.9162], ["H", "2i", 0.3869, 0.503, 0.3839], ["H", "2i", 0.4832, 0.2812, 0.892], ["O", "2i", 0.0181, 0.6482, 0.3884], ["N", "2i", 0.2253, 0.3369, 0.5134], ["N", "2i", 0.3566, 0.7944, 0.5462], ["Cl", "2i", 0.2084, 0.3411, 0.0074]], "relaxed_in": "r²SCAN+rVV10", "starting_structure": "a measured one from the Crystallography Open Database"}, "values": {"filled_shells": {"C 2p": {"electrons_per_atom": 2.7, "centre_eV": -5.4, "lower_mark_eV": -9.8, "upper_mark_eV": -1.6}, "H 1s": {"electrons_per_atom": 0.6, "centre_eV": -6.55, "lower_mark_eV": -10.3, "upper_mark_eV": -3.8}, "O 2p": {"electrons_per_atom": 3.8, "centre_eV": -6.15, "lower_mark_eV": -9.1, "upper_mark_eV": -3.0}, "N 2p": {"electrons_per_atom": 3.8, "centre_eV": -5.49, "lower_mark_eV": -9.6, "upper_mark_eV": -2.2}, "Cl 3p": {"electrons_per_atom": 5.1, "centre_eV": -3.86, "lower_mark_eV": -7.1, "upper_mark_eV": -2.0}}, "shares_within_0.3_eV_of_the_valence_band_top_percent": {"C 2p": 76, "N 2p": 20, "H 1s": 1, "O 2p": 1, "the rest": 2}, "shares_within_0.3_eV_of_the_conduction_band_bottom_percent": {"C 2p": 85, "N 2p": 5, "H 1s": 2, "O 2p": 2, "the rest": 7}, "shares_of_the_highest_filled_state_percent": {"C 2p": 79, "N 2p": 19, "H 1s": 1, "the rest": 1}, "shares_of_the_lowest_empty_state_percent": {"C 2p": 85, "N 2p": 6, "H 1s": 2, "O 2p": 1, "the rest": 6}}, "ground_state": {"method": "r²SCAN+rVV10", "program": "our DFT code", "energy_above_hull_meV_per_atom": 257, "magnetic_order": "none"}, "notes_on_the_results": {"notes": ["What a shell has below the lowest energy that is counted, as in the 2s bands of N, O and F, is left out, so its count can be short. That limit may run through a band here, so the marks and centres of H 1s may depend on it.", "The remaining notes are on the crystal's structure and ground state.", "Its volume ends 7% smaller than in the measured structure from which it began. The calculation leaves out thermal and zero-point expansion."]}, "run_times": {"this_property": ["Our DFT code, r²SCAN+rVV10 single point with density of states (70 atoms, 48 k-points, 288-point k-mesh for the density of states): 4.7 min on 16 vCPUs (Intel Xeon)."]}}